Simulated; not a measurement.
{"title": "A matched pair for the selective deposition of Mo: MoCp₂H₂, with no inhibitor, on oxidised Co and on SiO₂", "precursor": "MoCp₂H₂ [bis(cyclopentadienyl)dihydridomolybdenum]", "co-reactant": "H₂ [hydrogen]", "series": ["Selective deposition: MoCp₂H₂ [bis(cyclopentadienyl)dihydridomolybdenum], with no inhibitor, on two surfaces. The first is each member in turn, and the second is amorphous SiO₂ with 4.1 OH per nm²", "Selective deposition: each precursor, with no inhibitor, on two surfaces. The first is wurtzite CoO(0001) with 5.7 bridging OH per nm² (a model of cobalt's native oxide), and the second is amorphous SiO₂ with 4.1 OH per nm²"], "method": "Plane-wave PAW DFT, on periodic slabs. Learned potentials quenched any glass and proposed the poses and paths, and r²SCAN+rVV10 refined the lowest, so it gives the structures, bond lengths and charges. The other functionals' energies are single points on those structures, with hybrids only where the slab has a gap. A lower pose or path may exist, and only a few sorts of first reaction were searched.", "known_errors": "Such calculations failed our test of whether they predict a measured selectivity. A kinetic rule, which we fixed beforehand, turned their energies into a call of growth on one surface, on the other, or with no selectivity. It was right for 22 of 50 published cases (44%), where always saying “no selectivity” is right for 25. Of the 25 selective cases it got 6 and had 3 backwards, and it called 9 of the other 25 selective. Where all the functionals agreed it was right for 19 of 38. On 24 further cases it got 11, as does that same guess. This tests the slabs, the energies and that rule together, and says nothing of any one energy's accuracy. The simpler comparisons of rates that are given here weren't tested themselves, and neither they nor the methods' agreement should be read as a forecast of whether or where a film grows. Each surface is one small, ideal patch, which is taken to stay as it is. A rate is that of the most reactive site that was found, however scarce, so a face with few such sites can seem as reactive as one with many. Steps, grain boundaries, dirt, later reactions, the precursor's decomposition in the gas and the growth of nuclei are left out, so a ratio of first steps' rates isn't a film's selectivity. This method's transition states missed our check against measurements: r²SCAN+rVV10 put 18 of 19, mostly of small molecules on silicon and metals, lower against the gas than experiments do, and was off by 0.38 eV on average (76% of their mean size, or 3.7 decades in a rate at 250 °C), and rev-vdW-DF2 by 0.30 eV (59%). A second check judged r²SCAN+rVV10's mean errors by pass marks that we fixed beforehand. Its measurements are mostly of small molecules, and its desorptions mostly of weakly bound ones, near 200 K. The 55 free-energy barriers to desorption from metals were 22% off, mostly too high, which passes, but is no better than guessing one value for all (rev-vdW-DF2 was 30% off, mostly too low, and misses). Without Au and Ag r²SCAN+rVV10's error is 32%, which would miss. The 31 on bare oxides and graphite were 18% off, which passes (rev-vdW-DF2 was 29% off, and misses). The 20 prefactors of desorption were 1.5 decades off, mostly too high, which only just passes, but is no better than guessing one value for all. The 16 free-energy barriers to a first reaction on metals were 26% off, mostly too low, which misses (rev-vdW-DF2 was 26% off, mostly too low, and misses). The 14 free-energy barriers to a layer's decomposition on metals were 51% off, mostly too high, which misses, and is no better than guessing one value for all (rev-vdW-DF2 was 50% off, and misses). The worst was four times too high, in a perfect layer that left its fragments no free site, and 3 more layers gave no value. The 10 chances that a precursor reacts at a collision were 4.2 decades off, too high in 8, which misses, and is no better than guessing one value for all (rev-vdW-DF2 was 4.0 decades off, too high in 8, and misses). About half of those references are our estimates from the dose that saturates a face, whereas the calculation is for its best site. The 12 chances that H₂ or CH₄ reacts at a collision with a metal were 1.6 decades off, too high in 12, which passes (rev-vdW-DF2 was 1.0 decades off, too high in 10, and passes). The 43 full layers' densities were 27% off, which misses. On metals the outcome was right for 42 of 43 molecules that react on heating, and 18 of 27 that leave whole, which misses. Another 5 of its slowest cases hadn't ended. No rate was checked for a precursor of Mo, Ru or Hf, on a native oxide, or for any precursor on a layer. On the cobalt oxide, rev-vdW-DF2 and optB88-vdW nearly close the slab's gap (to 0.1 and 0.2 eV, against 0.9 in r²SCAN+rVV10 and 2.6 in HSE06-D3(BJ)), so their values there deserve less trust. For two layers' loss by heat they put the products 0.4 to 1.1 eV (18 to 36%) below r²SCAN+rVV10's, where HSE06-D3(BJ) put them 0.3 eV above. The SiO₂ slab isn't in its lowest form. The values here count from the slab as it was prepared, unless they say otherwise.", "definitions": "Energies are electronic ones, in eV, with no zero-point term. A binding energy, a top and a reaction energy count from the surface and the molecule apart, and are negative where they lie lower. A reaction's top is its highest saddle, or what stands in for one, and its products may lie higher still. Its barrier is that top above the whole molecule's bound state, as it's given. No barrier was searched between that state and the gas or a path's start, so the desorption barrier is taken as the binding's size. A reaction's values are those of the site where its path was followed, and its product may lie lower at another. A table of the fastest reaction's rates takes each method's own fastest at each temperature. A star marks what is bound to the surface, and ·H a molecule or ligand that has taken up a hydrogen.", "rates": {"about": "Rates are by transition-state theory, from each named method's energies on r²SCAN+rVV10's structures, with a value for each temperature. The spread is the range of the methods' logarithms. rev-vdW-DF2 and optB88-vdW are close kin, so their agreement shows little. Gases are ideal, with their translation, rigid rotation, symmetry number and spin. Calculated vibrations are r²SCAN+rVV10's harmonic ones, of the whole molecule and of the surface's light atoms that it engages. A small imaginary one counts as real, and any under 50 cm⁻¹ is raised to that. Estimated vibrations come from a rule of ours, which turns a gas's rigid motions into soft vibrations and is fitted to calculated ones, so their prefactors are only typical ones. On 919 calculated states, most of them outside that fit, it misses the free energy's thermal part by 12% on average (about 13-fold in a rate at 280 °C), and by far more with bulky ligands, so it's shifted to match a like calculated state where there is one. Where H₂ meets a precursor's fragment, the estimate for a top or an added product is instead the median of the like calculated ones, which misses those by 7% on average. Every site is taken to cover 0.2 nm², to match the calculated one, to ignore its neighbours and to trap each molecule that strikes it while it's empty. Desorption follows from that by detailed balance. “At once” marks a constant over kT/h, about 10¹³ s⁻¹, where this theory fails and no spread is given. A reaction's rate is how fast an unreacted site is converted for good, if that were its only reaction. A product can fall back until its by-product leaves, or until a further step uses it up, which is assumed to take a second. Only the time that a site spends unreacted is counted, so a rate can exceed that step's. The rate includes the wait for a molecule, so it can't exceed the collisions, and methods that all reach that limit may still differ on the barrier. Tunnelling, other conformers and a weakly bound molecule's free gliding are left out, so the spread isn't the whole error. These are single steps on an ideal face, and not rates of growth.", "celsius": [150, 250, 350], "pressures_Pa": {"precursor": 10, "co-reactant": 100}}, "surfaces": {"oxidised Co": {"is": "wurtzite CoO(0001) with 5.7 bridging OH per nm² (a model of cobalt's native oxide)", "note": "A real native oxide is disordered, has the metal beneath it, and is closer to Co(OH)₂ and rock-salt CoO, whose Co has six bonds. Wurtzite stands in for those because a rock-salt slab had several orbital states within about 0.1 eV, between which repeated runs differed. No Hubbard U is applied to Co.", "slab's_band_edges_from_the_vacuum_eV": {"r²SCAN+rVV10": {"highest_filled": -4.19, "lowest_empty": -3.25}, "HSE06-D3(BJ)": {"highest_filled": -5.26, "lowest_empty": -2.65}}}, "SiO₂": {"is": "amorphous SiO₂ with 4.1 OH per nm²", "note": "This is one patch of 1.5 nm² of one glass, whose sites differ from each other and from other patches'. It has strained small rings, and hollows about 5 Å deep.", "slab's_band_edges_from_the_vacuum_eV": {"r²SCAN+rVV10": {"highest_filled": -8.15, "lowest_empty": -1.93}, "HSE06-D3(BJ)": {"highest_filled": -9.09, "lowest_empty": -1.75}}}}, "precursor_on_the_clean_surfaces": {"oxidised Co": {"cell": "1.40 nm², 120 atoms before the gas, 1×1 k-points and 540 eV", "whole_molecule": {"held_by": "1 dihydrogen bond between its H and the face's H", "shortest_distances_Å": {"its H to the face's H": 1.75}, "bader_charge_of_the_bound_molecule_e": 0.01, "binding_energy_eV": {"r²SCAN+rVV10": -0.93, "rev-vdW-DF2": -0.7, "optB88-vdW": -0.92, "HSE06-D3(BJ)": -0.96, "spread": "0.26 eV (28%)"}, "vibrations": "calculated", "desorption": {"log10_prefactor_per_second_at_250_C": 17.4, "log10_rate_constant_per_second": {"r²SCAN+rVV10": [7.5, 9.4, 10.7], "rev-vdW-DF2": [10.1, 11.5, 12.5], "optB88-vdW": [7.5, 9.4, 10.7], "HSE06-D3(BJ)": [7.1, 9.1, 10.4], "spread": [3.0, 2.4, 2.1]}}}, "fastest_reaction_by_r²SCAN+rVV10_at_250_C": {"equation": "O–H* + MoCp₂H₂ → O–MoH(C₅H₅)₂* + H₂", "doubts": ["Some of these results are doubtful; see the notes after them."], "sort": "exchange of its H with the face's O–H", "lengths_at_its_top_Å": {"O–H, parting": 1.79, "Mo–H, parting": 3.64, "H–H, forming": 0.81, "Mo–O, forming": 2.13}, "barrier_eV": {"r²SCAN+rVV10": 1.52, "rev-vdW-DF2": 1.08, "optB88-vdW": 1.1, "HSE06-D3(BJ)": 1.93, "spread": "0.85 eV (56%)"}, "top_eV": {"r²SCAN+rVV10": 0.6, "rev-vdW-DF2": 0.38, "optB88-vdW": 0.18, "HSE06-D3(BJ)": 0.98, "spread": "0.80 eV (133%)"}, "reaction_energy_with_the_by_product_in_the_gas_eV": {"r²SCAN+rVV10": 0.21, "rev-vdW-DF2": -0.05, "optB88-vdW": -0.24, "HSE06-D3(BJ)": 0.52, "spread": "0.76 eV (362%)"}, "the_same_with_the_product_settled_to_a_lower_form_which_the_rates_do_not_use_eV": {"r²SCAN+rVV10": -0.16, "rev-vdW-DF2": -0.15, "optB88-vdW": -0.43, "HSE06-D3(BJ)": 0.12, "spread": "0.55 eV (344%)"}, "vibrations": "calculated", "log10_prefactor_per_second_at_250_C": 12.6, "notes_on_the_results": {"doubts": ["Another proposed path, which might be lower, came to nothing in DFT."]}}, "log10_rate_of_the_fastest_reaction_per_site_per_second": {"r²SCAN+rVV10": [-8.1, -6.7, -5.8], "rev-vdW-DF2": [-5.6, -4.7, -4.0], "optB88-vdW": [-3.2, -2.7, -2.4], "HSE06-D3(BJ)": [-10.7, -10.4, -8.9], "spread": [7.5, 7.7, 6.5]}, "other_reactions": [{"equation": "MoCp₂H₂ → MoH(C₅H₅)₂* + H*", "doubts": ["Some of these results are doubtful; see the notes after them."], "r²SCAN+rVV10": {"top_eV": 0.53, "reaction_energy_eV": -0.36}, "notes_on_the_results": {"doubts": ["At 250 °C its product mostly falls back.", "Another proposed path, which might be lower, came to nothing in DFT."]}}, {"equation": "O–H* + MoCp₂H₂ → O–MoH₂(C₅H₅)* + CpH", "r²SCAN+rVV10": {"top_eV": 0.79, "reaction_energy_with_the_by_product_in_the_gas_eV": -0.17}}]}, "SiO₂": {"cell": "1.45 nm², 101 atoms before the gas, 1×1 k-points and 540 eV", "whole_molecule": {"held_by": "3 dihydrogen bonds between its H and the face's H", "shortest_distances_Å": {"its H to the face's H": 1.71}, "bader_charge_of_the_bound_molecule_e": 0.11, "binding_energy_eV": {"r²SCAN+rVV10": -1.25, "rev-vdW-DF2": -1.16, "optB88-vdW": -1.42, "HSE06-D3(BJ)": -1.36, "ωB97M-V": -1.31, "spread": "0.26 eV (21%)"}, "vibrations": "calculated", "desorption": {"log10_prefactor_per_second_at_250_C": 17.3, "log10_rate_constant_per_second": {"r²SCAN+rVV10": [3.9, 6.5, 8.2], "rev-vdW-DF2": [5.0, 7.4, 9.0], "optB88-vdW": [1.9, 4.9, 6.9], "HSE06-D3(BJ)": [2.5, 5.4, 7.3], "ωB97M-V": [3.2, 5.9, 7.7], "spread": [3.1, 2.5, 2.1]}}}, "fastest_reaction_by_r²SCAN+rVV10_at_250_C": {"equation": "O–H* + MoCp₂H₂ → O–MoH(C₅H₅)₂* + H₂", "doubts": ["Some of these results are doubtful; see the notes after them."], "sort": "exchange of its H with the face's O–H", "lengths_at_its_top_Å": {"O–H, parting": 2.14, "Mo–H, parting": 2.48, "H–H, forming": 0.76, "Mo–O, forming": 2.92}, "barrier_eV": {"r²SCAN+rVV10": 1.46, "rev-vdW-DF2": 1.37, "optB88-vdW": 1.24, "HSE06-D3(BJ)": 1.62, "ωB97M-V": 1.51, "spread": "0.38 eV (26%)"}, "top_eV": {"r²SCAN+rVV10": 0.21, "rev-vdW-DF2": 0.21, "optB88-vdW": -0.17, "HSE06-D3(BJ)": 0.25, "ωB97M-V": 0.2, "spread": "0.42 eV (200%)"}, "reaction_energy_with_the_by_product_in_the_gas_eV": {"r²SCAN+rVV10": -0.87, "rev-vdW-DF2": -0.86, "optB88-vdW": -1.23, "HSE06-D3(BJ)": -0.81, "ωB97M-V": -0.92, "spread": "0.42 eV (48%)"}, "vibrations": "calculated", "log10_prefactor_per_second_at_250_C": 13.0, "notes_on_the_results": {"doubts": ["Bonds changed as its surface was relaxed, so that may differ from its description."]}}, "log10_rate_of_the_fastest_reaction_per_site_per_second": {"r²SCAN+rVV10": [-3.8, -2.7, -2.3], "rev-vdW-DF2": [-3.3, -2.7, -2.3], "optB88-vdW": [-1.0, 0.9, 0.8], "HSE06-D3(BJ)": [-5.5, -3.2, -2.7], "ωB97M-V": [-4.3, -2.7, -2.3], "spread": [4.5, 4.1, 3.5]}, "other_reactions": [{"equation": "O–H* + MoCp₂H₂ → O–MoH₂(C₅H₅)* + CpH", "r²SCAN+rVV10": {"top_eV": 0.04, "reaction_energy_with_the_by_product_in_the_gas_eV": 1.22}}]}}, "co_reactant_on_the_clean_surface": {"oxidised Co": {"cell": "1.40 nm², 120 atoms before the gas, 1×1 k-points and 540 eV", "whole_molecule": {"held_by": "no bond or hydrogen bond, going by distances", "shortest_distances_Å": {"its H to the face's Co": 2.86}, "bader_charge_of_the_bound_molecule_e": -0.01, "binding_energy_eV": {"r²SCAN+rVV10": -0.11, "rev-vdW-DF2": -0.05, "optB88-vdW": -0.08, "HSE06-D3(BJ)": -0.12, "spread": "0.07 eV (64%)"}, "vibrations": "calculated", "desorption": {"log10_rate_constant_per_second": {"r²SCAN+rVV10": [12.8, 12.9, 12.9], "rev-vdW-DF2": ["at once", "at once", "at once"], "optB88-vdW": ["at once", "at once", 13.1], "HSE06-D3(BJ)": [12.7, 12.8, 12.8]}}}, "fastest_reaction_by_r²SCAN+rVV10_at_250_C": {"equation": "OH* + H₂ → H* + H₂O (one of its paths)", "doubts": ["Some of these results are doubtful; see the notes after them."], "sort": "condensation of its H–H with the face's O–H group", "lengths_at_its_top_Å": {"H–H, parting": 0.81, "H–O, forming": 1.74, "Co–H, forming": 1.81}, "barrier_eV": {"r²SCAN+rVV10": 0.41, "rev-vdW-DF2": 0.33, "optB88-vdW": 0.36, "HSE06-D3(BJ)": 0.44, "spread": "0.11 eV (27%)"}, "top_eV": {"r²SCAN+rVV10": 0.3, "rev-vdW-DF2": 0.28, "optB88-vdW": 0.28, "HSE06-D3(BJ)": 0.32, "spread": "0.04 eV (13%)"}, "reaction_energy_with_the_by_product_in_the_gas_eV": {"r²SCAN+rVV10": 0.99, "rev-vdW-DF2": 0.51, "optB88-vdW": 0.64, "HSE06-D3(BJ)": 0.97, "spread": "0.48 eV (48%)"}, "desorption_barrier_of_the_by_product_eV": {"r²SCAN+rVV10": 1.15, "rev-vdW-DF2": 0.73, "optB88-vdW": 0.81, "HSE06-D3(BJ)": 1.19, "spread": "0.46 eV (40%)"}, "vibrations": "calculated and estimated", "notes_on_the_results": {"doubts": ["Its top has no imaginary vibration among the atoms that were moved, so it's very flat, or needs more of the face to move."]}}, "log10_rate_of_the_fastest_reaction_per_site_per_second": {"r²SCAN+rVV10": [-5.0, -2.7, -1.1], "rev-vdW-DF2": [-0.1, 0.9], "optB88-vdW": [-0.9, 0.5, 1.3], "HSE06-D3(BJ)": [-4.8, -2.5, -1.0]}, "other_reactions": [{"equation": "H₂ → H* + H*", "r²SCAN+rVV10": {"top_eV": 0.29, "reaction_energy_eV": -0.16}, "notes_on_the_results": {"doubts": ["At 250 °C its product mostly falls back."]}}, {"equation": "OH* + H₂ → H* + H₂O (one of its paths)", "doubts": ["Some of these results are doubtful; see the notes after them."], "r²SCAN+rVV10": {"top_eV": 0.2, "reaction_energy_with_the_by_product_in_the_gas_eV": 1.33, "the_same_with_the_product_settled_to_a_lower_form_which_the_rates_do_not_use_eV": 0.99}, "notes_on_the_results": {"doubts": ["Its rate has the by-product leave before the product takes its settled form. If the two go together, the reaction may last more readily than its rate says, by up to 3.2 decades in r²SCAN+rVV10 at 250 °C."]}}]}}, "co_reactant_on_what_the_precursor_leaves_at_250_C": {"oxidised Co": {"the_fragment": "It's the product of O–H* + MoCp₂H₂ → O–MoH(C₅H₅)₂* + H₂. The fragment is taken as given. By r²SCAN+rVV10 at 250 °C and 10 Pa it forms at 10^-6.7 s⁻¹ for each site. That first reaction has doubts of its own. An atom that is called the face's may be the fragment's.", "cell": "1.40 nm², 141 atoms before the gas, 1×1 k-points and 540 eV", "whole_molecule": {"held_by": "no bond or hydrogen bond, going by distances", "shortest_distances_Å": {"its H to the face's Co": 2.91}, "bader_charge_of_the_bound_molecule_e": -0.01, "binding_energy_eV": {"r²SCAN+rVV10": -0.09, "rev-vdW-DF2": -0.05, "optB88-vdW": -0.09, "HSE06-D3(BJ)": -0.1, "spread": "0.05 eV"}, "vibrations": "calculated", "desorption": {"log10_prefactor_per_second_at_250_C": 12.2, "log10_rate_constant_per_second": {"r²SCAN+rVV10": [12.2, 12.2, 12.2], "rev-vdW-DF2": [12.6, 12.5, 12.5], "optB88-vdW": [12.2, 12.2, 12.2], "HSE06-D3(BJ)": [12.1, 12.1, 12.1], "spread": [0.5, 0.4, 0.4]}}}, "fastest_reaction_by_r²SCAN+rVV10_at_250_C": {"equation": "MoH(C₅H₅)₂* + H₂ → MoH₂(C₅H₅)* + CpH", "sort": "transfer of its hydrogen to the fragment's C₅H₅", "lengths_at_its_top_Å": {"H–H, parting": 0.75, "H–C, forming": 4.06, "Mo–H, forming": 5.9}, "barrier_eV": {"r²SCAN+rVV10": 1.25, "rev-vdW-DF2": 1.35, "optB88-vdW": 1.25, "HSE06-D3(BJ)": 1.45, "spread": "0.20 eV (16%)"}, "top_eV": {"r²SCAN+rVV10": 1.16, "rev-vdW-DF2": 1.3, "optB88-vdW": 1.16, "HSE06-D3(BJ)": 1.35, "spread": "0.19 eV (16%)"}, "desorption_barrier_of_the_by_product_eV": {"r²SCAN+rVV10": 0.42, "rev-vdW-DF2": 0.27, "optB88-vdW": 0.4, "HSE06-D3(BJ)": 0.47, "spread": "0.20 eV (48%)"}, "vibrations": "calculated", "log10_prefactor_per_second_at_250_C": 13.5}, "log10_rate_of_the_fastest_reaction_per_site_per_second": {"r²SCAN+rVV10": [-7.1, -4.3, -2.5], "rev-vdW-DF2": [-8.6, -5.6, -3.5], "optB88-vdW": [-7.0, -4.3, -2.4], "HSE06-D3(BJ)": [-9.3, -6.1, -4.0], "spread": [2.3, 1.8, 1.6]}}, "SiO₂": {"the_fragment": "It's the product of O–H* + MoCp₂H₂ → O–MoH(C₅H₅)₂* + H₂. The fragment is taken as given. By r²SCAN+rVV10 at 250 °C and 10 Pa it forms at 10^-2.7 s⁻¹ for each site. That first reaction has doubts of its own. An atom that is called the face's may be the fragment's.", "cell": "1.45 nm², 122 atoms before the gas, 1×1 k-points and 540 eV", "whole_molecule": {"held_by": "no bond or hydrogen bond, going by distances", "shortest_distances_Å": {"its H to the face's H": 2.27}, "bader_charge_of_the_bound_molecule_e": 0.0, "binding_energy_eV": {"r²SCAN+rVV10": -0.14, "rev-vdW-DF2": -0.14, "optB88-vdW": -0.16, "HSE06-D3(BJ)": -0.17, "ωB97M-V": -0.14, "spread": "0.03 eV (21%)"}, "vibrations": "calculated", "desorption": {"log10_prefactor_per_second_at_250_C": 13.1, "log10_rate_constant_per_second": {"r²SCAN+rVV10": [12.6, 12.7, 12.7], "rev-vdW-DF2": [12.5, 12.6, 12.7], "optB88-vdW": [12.3, 12.5, 12.6], "HSE06-D3(BJ)": [12.2, 12.4, 12.5], "ωB97M-V": [12.5, 12.6, 12.7], "spread": [0.4, 0.3, 0.2]}}}, "fastest_reaction_by_r²SCAN+rVV10_at_250_C": {"equation": "MoH(C₅H₅)₂* + H₂ → MoH₂(C₅H₅)₂* + H*, with that H on an atom that held the fragment, and then MoC₁₀H₁₂ leaves to the gas", "doubts": ["Its top is the highest structure on the lowest way through all that DFT's search calculated, and may be no true saddle.", "Some of these results are doubtful; see the notes after them."], "sort": "scission of its H–H bond across the fragment's bond to the face", "lengths_at_its_top_Å": {"H–H, parting": 0.76, "H–O, forming": 2.15, "Mo–H, forming": 2.48}, "barrier_eV": {"r²SCAN+rVV10": 1.22, "rev-vdW-DF2": 1.21, "optB88-vdW": 1.22, "HSE06-D3(BJ)": 1.23, "ωB97M-V": 1.26, "spread": "0.05 eV (4%)"}, "top_eV": {"r²SCAN+rVV10": 1.08, "rev-vdW-DF2": 1.07, "optB88-vdW": 1.06, "HSE06-D3(BJ)": 1.07, "ωB97M-V": 1.12, "spread": "0.06 eV (6%)"}, "desorption_barrier_of_the_by_product_eV": {"r²SCAN+rVV10": 1.19, "rev-vdW-DF2": 1.1, "optB88-vdW": 1.38, "HSE06-D3(BJ)": 1.29, "ωB97M-V": 1.21, "spread": "0.28 eV (24%)"}, "vibrations": "calculated", "log10_prefactor_per_second_at_250_C": 11.6, "notes_on_the_results": {"doubts": ["An approximate top stands in for its transition state, so its rate is rough.", "Its by-product was taken away and the rest relaxed. A short scan of any bond that held it met nothing harder than the reaction itself, but no saddle was searched for, so the rate is an upper limit."]}}, "log10_rate_of_the_fastest_reaction_per_site_per_second": {"r²SCAN+rVV10": [-9.2, -6.6, -4.8], "rev-vdW-DF2": [-9.0, -6.5, -4.7], "optB88-vdW": [-8.9, -6.4, -4.6], "HSE06-D3(BJ)": [-9.0, -6.4, -4.7], "ωB97M-V": [-9.7, -7.0, -5.1], "spread": [0.8, 0.6, 0.5]}, "other_reactions": [{"equation": "MoH(C₅H₅)₂* + H₂ → MoH₂(C₅H₅)* + CpH", "doubts": ["Some of these results are doubtful; see the notes after them."], "r²SCAN+rVV10": {"top_eV": 1.73}, "notes_on_the_results": {"doubts": ["Its top is a constrained structure, and no saddle."]}}]}}, "comparison": {"about": "These are calculated steps on ideal slabs, and no forecast of whether or where a film grows, even where the methods agree. A rule that we built on such steps called 22 of 50 published cases of selective deposition rightly (44%), where always saying “no selectivity” gets 25. What follows comes from the same states as the rates above. The precursor's uptake is how often an empty site gains it for at least a second. Where the bound molecule stays that long, every collision is assumed to count, less any that a calculated saddle before that state turns back. Otherwise it's the collisions times the chance of its likeliest reaction that leaves its central atom there. It has a range where a product can fall back or carry that atom off, or where the whole molecule, if it ignored its neighbours, would fill most sites but leaves within a second, as the further step that uses that state up takes a second or no time. Where r²SCAN+rVV10 has a by-product leave within that second, its calculated exit is the further step, and gives no range.", "log10_of_the_precursor's_uptake_on_oxidised Co_over_that_on_SiO₂": {"r²SCAN+rVV10": ["-12.4 to -3.5", "-4.0 to -2.9", -3.5], "rev-vdW-DF2": ["-5.3 to -2.3", -2.0, -1.7], "optB88-vdW": ["-7.4 to -4.5", -3.7, -3.2], "HSE06-D3(BJ)": ["-15.0 to -6.9", "-7.3 to -5.2", "-6.2 to -4.4"], "spread": [9.7, 5.3, 4.5]}, "at_250_C": "By r²SCAN+rVV10, on oxidised Co the precursor is taken up by reacting (O–H* + MoCp₂H₂ → O–MoH(C₅H₅)₂* + H₂), at about 10^-7 s⁻¹, or at about 10^-6 s⁻¹ if the product of another path (MoCp₂H₂ → MoH(C₅H₅)₂* + H*), which can fall back, is used up at once. On oxidised Co that reaction may have an easier way than the one that is given, so the rate may be too low. On SiO₂ the precursor is taken up by reacting (O–H* + MoCp₂H₂ → O–MoH(C₅H₅)₂* + H₂), at about 10^-3 s⁻¹. Its calculated uptake is at least tenfold faster on SiO₂ by all 4 methods."}, "run_times": {"about": "Measured hours of all the calculations that this pair draws on, most of which other records share. A card is a GPU.", "programs": ["dft", "dft", "PET-MAD-S 1.6.0", "PET-OMat-S 1.0.0", "simple-dftd3 1.7"], "r²SCAN+rVV10": {"core_hours": 2790.95, "card_hours": 1.13}, "rev-vdW-DF2": {"core_hours": 54.77}, "optB88-vdW": {"core_hours": 50.84}, "HSE06-D3(BJ)": {"core_hours": 333.65, "card_hours": 0.24}, "ωB97M-V": {"core_hours": 52.5, "card_hours": 0.17}, "searches, and other runs": {"core_hours": 386.62, "card_hours": 0.36}}}